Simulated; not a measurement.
{"formula": "Cd4TeSe3", "space_group": "P-43m", "property": "point defect", "of": {"defect": "Te on Se's site"}, "method": {"name": "HSE06 supercell at one k-point, with the atoms relaxed from where r²SCAN+rVV10 left them after a search in PBEsol, and corrected for its size, with r²SCAN+rVV10's changes of energy in a larger supercell of 96 atoms", "program": "VASP 6.6.1, with our DFT code for the band gap and the permittivities, and pydefect 0.10.1 for the correction", "known_error": "This sort of defect wasn't checked systematically, but donors' levels deeper than 0.1 eV were 0.3 eV from measured ones on average, and anion vacancies' 0.5 eV; those tests had no larger supercell and no relaxation in the hybrid."}, "notes": ["Charges from +2 to −2 were calculated, in a supercell of 48 atoms whose images lie 10.7 Å apart. There, at one mean-value k-point, away from Γ, VASP relaxed 14 defect structures with PBEsol, and then, with r²SCAN+rVV10, the best at each charge that the defect held. A relaxation stops, often at its first step in the second functional, once it is predicted to gain under 4 meV more in the first or 8 meV in the second, and that gain is counted. One that runs out of steps may have up to 50 meV left. The size correction (after Kumagai and Oba) uses a static permittivity of 10.2.", "An electron that might trap itself beside it wasn't sought. Only the nearest neighbours are listed, so longer bonds may be left out.", "The remaining notes are on the crystal's structure and ground state.", "Without spin–orbit coupling, a narrow gap in r²SCAN+rVV10 of a compound of Sb, Te, Hg or Tl can be too wide as well as too narrow.", "With spin–orbit coupling a gap in r²SCAN+rVV10 is usually too narrow, so it needn't be nearer the real one than the gap without."], "caution": "Some of these results are doubtful; see the notes after them.", "structure": {"cell": {"a": 6.206}, "sites": [["Cd", "4e", 0.2589, 0.2589, 0.2589], ["Te", "1a", 0, 0, 0], ["Se", "3c", 0, 0.5, 0.5]], "relaxed_in": "r²SCAN+rVV10", "starting_structure": "an ordered model of a disordered alloy, made by putting other elements into a structure from the Materials Project or the Crystallography Open Database and relaxing it with the learned potential PET-OMat"}, "values": {"host_band_gap_eV": 1.42, "stable_charges": [0], "transition_levels": []}, "ground_state": {"method": "r²SCAN+rVV10", "program": "our DFT code", "energy_above_hull_meV_per_atom": 11, "magnetic_order": "none"}, "notes_on_the_results": {"notes": ["VASP then relaxed the perfect cell and three of the defect's structures in HSE06, on the same lattice but without dispersion forces. The perfect cell's atoms moved by up to 0.01 Å, which gained 0.00 eV, and the defect's structures were given the same moves beforehand. The valence-band top is the perfect cell's highest level, moved by r²SCAN's step from its k-point to the true top. The gap of 1.42 eV is HSE06's by our DFT code on r²SCAN's structure, plus the 0.02 eV by which relaxing widened it at the cell's k-point. These values leave out spin–orbit coupling, which narrows the ground state's gap by 0.16 eV.", "With r²SCAN+rVV10, VASP also relaxed the states that are stable or nearly so in a larger supercell, of 96 atoms whose images lie 15.2 Å apart, and corrected them likewise. That changed their energies by 0.00 eV at 0. HSE06 wasn't run in that cell, and its energies at those charges are given the same changes.", "The defect is neutral at every Fermi level, with no level found in the gap. No positive state was found to be stable in the gap (though the crossing (+1/0) lies only 0.29 eV inside the valence band). No negative state was found to be stable in the gap.", "Counting from the valence-band top, the study from r²SCAN+rVV10's energies, in HSE06's gap of 1.40 eV on r²SCAN's structure, has no level in the gap.", "At a charge of 0, it has 4 Cd at 2.79 Å, where Se had 4 Cd at 2.66 Å.", "At a charge of +2 it can rearrange, but the best such structure that was found misses being stable by 0.36 eV where it comes nearest: it has 1 Te at 2.80 Å and 3 Cd at 2.89 to 3.03 Å, where Se had 4 Cd at 2.66 Å, and lies 0.8 Å off the site, and one Te atom has moved 0.9 Å towards the defect's site.", "The defect's own relaxation in HSE06 gained 0.02 eV at +2, 0.02 eV at +1 and 0.00 eV at 0.", "Another form of this crystal is 3 meV per atom lower, so this one may be unstable to a distortion that this supercell can't hold."]}, "run_times": {"this_property": ["Our DFT code, r²SCAN single point, 2 runs (8 atoms): 8 s (54 k-points) and 12 s (256 k-points) on 4 vCPUs (AMD EPYC).", "Our DFT code, r²SCAN single point with band energies, 3 runs (8 atoms, 5×5×5 k-mesh): from 9 s (bands at 2 k-points) to 17 s (bands at 36 k-points) on 4 vCPUs (AMD EPYC), summing to 36 s.", "Our DFT code, HSE06 single point with band energies (8 atoms, 54 k-points, bands at 1 k-point): 26 s on 16 vCPUs (AMD EPYC).", "Our DFT code, r²SCAN DFPT Γ-point phonons, permittivity and Born charges with their ground state (8 atoms, 5×5×5 k-mesh, 7×7×7 k-mesh for the density and further k-points of its own for the field's response): 76 s on 16 vCPUs (AMD EPYC).", "pydefect, finite-size charge corrections, 20 runs: 1 to 3 s each on 4 vCPUs (AMD EPYC), summing to 43 s.", "Its runs, timed or not, include those on the perfect crystal, and the semilocal search for the defect's structures."]}}